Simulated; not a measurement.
{"formula": "Tl3CoCl5", "space_group": "I4/mcm", "property": "altermagnetism and spin splitting", "method": {"name": "r²SCAN+U+rVV10 (U = 2.3 eV on Co)", "program": "dft", "known_error": "Its classing of a given order agreed with a second analysis for all 137 antiferromagnets in our tests, so it is as sure as the calculated order and structure."}, "notes": ["The values leave out spin–orbit coupling.", "The remaining notes are on the crystal's structure and ground state.", "In our tests on five chlorides and bromides, the gap in r²SCAN with a U was up to 1.5 eV too narrow.", "r²SCAN+U+rVV10 can choose the wrong magnetic order, or give one to a crystal that really has none."], "structure": {"cell": {"a": 8.222, "c": 14.502}, "sites": [["Tl", "4a", 0, 0, 0.25], ["Tl", "8h", 0.1559, 0.6559, 0], ["Co", "4b", 0, 0.5, 0.25], ["Cl", "4c", 0, 0, 0], ["Cl", "16l", 0.1548, 0.6548, 0.3453]], "relaxed_in": "r²SCAN+U+rVV10 (U = 2.3 eV on Co)", "starting_structure": "a measured one from the Crystallography Open Database"}, "values": {"is_altermagnet": false, "largest_spin_moment_within_a_sphere_μB": 2.57}, "ground_state": {"method": "r²SCAN+U+rVV10", "program": "dft", "energy_above_hull_meV_per_atom": 3, "magnetic_order": "antiferromagnetic"}, "notes_on_the_results": {"notes": ["In the calculated order, spins are opposed in all of the Co–Co pairs at 5.81 Å and in all at 7.25 Å. The real crystal's pattern can be another.", "It isn't an altermagnet, since an inversion takes one spin's atoms to the other's, which makes the two spins' bands the same at every k-point. None of the orders that were searched is one."]}}